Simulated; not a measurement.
{"series": "One layer on MoS₂, antiparallel, on a common lattice", "what_changes": "the upper layer", "about": "These values are gathered from the members' own records, and the series may have further members that aren't given here. A pair of members is compared in the methods that have both. The methods disagree on it if two put it in opposite orders, each by more than any stated margin, and it's otherwise too close to tell if one is within that margin. Signs are counted likewise. A percentage is null where the mean size is within the margin. Agreement between methods doesn't show that they're right.", "quantities": [{"quantity": "the barrier to sliding out of the lower hollow, in meV per cell"}, {"quantity": "the binding energy, in meV/Å²"}, {"quantity": "the spacing in the lower hollow, in Å", "methods_and_checks": ["Plane-wave PAW DFT in VASP, for free-standing layers with static nuclei, each in its method's own structure. Any values in HSE06 or the RPA are instead single points on the r²SCAN+rVV10 structures. Each layer's type of structure is assumed, and it may never have been made in that form. r²SCAN+rVV10's steps are 10% off measured ones in bilayers and 20% in thicker stacks, for BN and dichalcogenides. It puts MoS₂'s above those of WS₂, MoSe₂ and WSe₂, where the one study of all four puts it lowest. Barriers, binding energies and gaps weren't checked against measurements, and the one wall's width that was is 51% too large. "], "members": [{"member": "MoS₂", "r²SCAN+rVV10": 3.124, "LDA": 2.923}, {"member": "WS₂", "r²SCAN+rVV10": 3.13, "LDA": 2.934}, {"member": "boron phosphide", "r²SCAN+rVV10": 3.362, "LDA": 3.156}], "agreement": {"margin": 0.005, "all methods": {"on_each_member's_sign": {"agree": 3, "disagree": 0}, "on_each_pair's_order": {"agree": 2, "disagree": 0, "too_close_to_tell": 1}}, "LDA against r²SCAN+rVV10": {"on_each_member's_sign": {"agree": 3, "disagree": 0}, "on_each_pair's_order": {"agree": 3, "disagree": 0}, "mean_difference": -0.201, "mean_absolute_difference_as_percent_of_the_mean_size": 6.3, "mean_absolute_difference_in_changes_between_members_as_percent_of_their_mean_size": 4.2}}}, {"quantity": "the gap in the hollow that is lower in r²SCAN+rVV10, in eV", "methods_and_checks": ["Plane-wave PAW DFT in VASP, for free-standing layers with static nuclei, each in its method's own structure. Any values in HSE06 or the RPA are instead single points on the r²SCAN+rVV10 structures. Each layer's type of structure is assumed, and it may never have been made in that form. r²SCAN+rVV10's steps are 10% off measured ones in bilayers and 20% in thicker stacks, for BN and dichalcogenides. It puts MoS₂'s above those of WS₂, MoSe₂ and WSe₂, where the one study of all four puts it lowest. Barriers, binding energies and gaps weren't checked against measurements, and the one wall's width that was is 51% too large. "], "members": [{"member": "MoS₂", "r²SCAN+rVV10": 1.343, "LDA": 1.17, "HSE06": 1.757}, {"member": "WS₂", "r²SCAN+rVV10": 1.247, "LDA": 1.217, "HSE06": 1.634}, {"member": "boron phosphide", "r²SCAN+rVV10": 1.061, "LDA": 0.795, "HSE06": 1.295}], "agreement": {"margin": 0.02, "all methods": {"on_each_member's_sign": {"agree": 3, "disagree": 0}, "on_each_pair's_order": {"agree": 2, "disagree": 1}}, "LDA against r²SCAN+rVV10": {"on_each_member's_sign": {"agree": 3, "disagree": 0}, "on_each_pair's_order": {"agree": 2, "disagree": 1}, "mean_difference": -0.156, "mean_absolute_difference_as_percent_of_the_mean_size": 12.8, "mean_absolute_difference_in_changes_between_members_as_percent_of_their_mean_size": 83.7}, "HSE06 against r²SCAN+rVV10": {"on_each_member's_sign": {"agree": 3, "disagree": 0}, "on_each_pair's_order": {"agree": 3, "disagree": 0}, "mean_difference": 0.345, "mean_absolute_difference_as_percent_of_the_mean_size": 28.3, "mean_absolute_difference_in_changes_between_members_as_percent_of_their_mean_size": 63.8}}}, {"quantity": "the size of the change in the potential's step between the two hollow stackings, in mV", "methods_and_checks": ["Plane-wave PAW DFT in VASP, for free-standing layers with static nuclei, each in its method's own structure. Any values in HSE06 or the RPA are instead single points on the r²SCAN+rVV10 structures. Each layer's type of structure is assumed, and it may never have been made in that form. r²SCAN+rVV10's steps are 10% off measured ones in bilayers and 20% in thicker stacks, for BN and dichalcogenides. It puts MoS₂'s above those of WS₂, MoSe₂ and WSe₂, where the one study of all four puts it lowest. Barriers, binding energies and gaps weren't checked against measurements, and the one wall's width that was is 51% too large. "], "members": [{"member": "WS₂", "r²SCAN+rVV10": 1.4, "LDA": 2.7, "HSE06-D3(BJ)": 1.8}, {"member": "boron phosphide", "r²SCAN+rVV10": 123.8, "LDA": 148.5, "HSE06-D3(BJ)": 126.8}], "agreement": {"margin": 1.0, "all methods": {"on_each_member's_sign": {"agree": 1, "disagree": 0, "too_close_to_tell": 1}, "on_each_pair's_order": {"agree": 1, "disagree": 0}}, "LDA against r²SCAN+rVV10": {"on_each_member's_sign": {"agree": 2, "disagree": 0}, "on_each_pair's_order": {"agree": 1, "disagree": 0}, "mean_difference": 13.0, "mean_absolute_difference_as_percent_of_the_mean_size": 20.8, "mean_absolute_difference_in_changes_between_members_as_percent_of_their_mean_size": 19.1}, "HSE06-D3(BJ) against r²SCAN+rVV10": {"on_each_member's_sign": {"agree": 2, "disagree": 0}, "on_each_pair's_order": {"agree": 1, "disagree": 0}, "mean_difference": 1.7, "mean_absolute_difference_as_percent_of_the_mean_size": 2.7, "mean_absolute_difference_in_changes_between_members_as_percent_of_their_mean_size": 2.1}}}]}